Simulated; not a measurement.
{"formula": "Mg3HgTe4", "space_group": "P-43m", "property": "point defect", "of": {"defect": "Al on Mg's site"}, "method": {"name": "r²SCAN+rVV10 supercell at one k-point, searched from several starting structures in PBEsol, corrected for its size, and set against HSE06's band edges", "program": "VASP 6.6.1, with our DFT code for the band edges and the permittivity, and pydefect 0.10.1 for the correction", "known_error": "Twenty donors' levels were 0.15 eV from measured ones on average, but the seven deeper than 0.1 eV were 0.4 off and the worst 1.4; formation energies were 0.5 eV off for Schottky and Frenkel pairs, nearly all in halides, and a like calculation of neutral oxygen vacancies was 0.8 eV off."}, "notes": ["Charges from +1 to −1 were calculated, in a supercell of 48 atoms whose images lie 11.2 Å apart. There, at one mean-value k-point, away from Γ, VASP relaxed eight defect structures with PBEsol, and then, with r²SCAN+rVV10, the best at each charge that the defect held. A relaxation stops, often at its first step in the second functional, once it is predicted to gain under 4 meV more in the first or 8 meV in the second, and that gain is counted. One that runs out of steps may have up to 50 meV left. The size correction (after Kumagai and Oba) uses a static permittivity of 10.0.", "Only the nearest neighbours are listed, so longer bonds may be left out.", "The remaining notes are on the crystal's structure and ground state.", "The gap in r²SCAN+rVV10 is typically 20 to 30% too narrow, by our tests.", "With spin–orbit coupling a gap in r²SCAN+rVV10 is usually too narrow, so it needn't be nearer the real one than the gap without."], "structure": {"cell": {"a": 6.459}, "sites": [["Mg", "3c", 0, 0.5, 0.5], ["Hg", "1a", 0, 0, 0], ["Te", "4e", 0.2538, 0.2538, 0.2538]], "relaxed_in": "r²SCAN+rVV10", "starting_structure": "a calculated one, made by putting other elements into a structure from the Materials Project or the Crystallography Open Database and relaxing it with the learned potential PET-OMat"}, "values": {"host_band_gap_eV": 1.99, "stable_charges": [1, 0], "transition_levels": [{"charges": "+1/0", "above_valence_band_eV": 1.96, "below_conduction_band_eV": 0.02, "kind": "shallow donor"}], "formation_energy_with_fermi_level_at_valence_band_top_eV": {"+1": -0.97, "0": 0.99, "-1": 3.15}, "formation_energy_with_fermi_level_in_mid_gap_eV": 0.02, "growth_for_these_energies": {"favours_the_defect": "most", "chemical_potentials_from_elements_at_0_K_eV": {"Al": -0.95, "Mg": -1.74}, "in_equilibrium_with": ["the phases into which the crystal would decompose, in its place", "elemental Hg", "solid HgTe from the Materials Project", "solid MgTe from the Materials Project", "solid HgAl₂Te₄ from the Materials Project"]}}, "ground_state": {"method": "r²SCAN+rVV10", "program": "our DFT code", "energy_above_hull_meV_per_atom": 10, "magnetic_order": "none"}, "notes_on_the_results": {"notes": ["Aligned by the mean electrostatic potential, HSE06's valence-band top lies 0.25 eV below r²SCAN+rVV10's, and its conduction-band bottom 0.18 eV above r²SCAN+rVV10's, whose gap is 1.55 eV with the supercell's settings. These values leave out spin–orbit coupling, which narrows the ground state's gap by 0.24 eV. Unless it is said below, a deep level stays put while those edges move, so its depth changes by that edge's shift.", "The level (+1/0) is shallow: no deeper state of its electron was found by a search that began in PBEsol, and a hydrogen-like model with a calculated band mass of 0.18 free-electron masses binds it by roughly 0.025 eV. No negative state was found to be stable in the gap (though the crossing (+1/−1) lies only 0.08 eV inside the conduction band).", "At a charge of +1, it has 4 Te at 2.65 Å, where Mg had 4 Te at 2.78 Å.", "At a charge of −1 it or the atoms near it can rearrange, but the best such structure that was found misses being stable by 0.18 eV where it comes nearest: it has 4 Te at 2.56 to 2.67 Å, where Mg had 4 Te at 2.78 Å, and one Hg atom has moved 2.1 Å off its site.", "These energies put the crystal 10 meV per atom above its competing phases of other formulas, which is within the functional's error, so it is taken as level with them, which narrows the chemical potentials' range or fixes them.", "At a charge of −1 the extra electrons spread widely from each of the search's usual starting structures that settled in PBEsol, whose conduction band lies too low. So two distorted starting structures were relaxed again at a k-point where that band lies 0.23 eV higher. The lowest structure that kept those electrons localised was relaxed in r²SCAN+rVV10 at the usual k-point, and kept them there too.", "With the Fermi level less than 0.97 eV above the valence-band top its energy is below zero, so it would form until it had pushed the Fermi level back."]}, "run_times": {"this_property": ["Our DFT code, r²SCAN single point, 2 runs (8 atoms): 6 s (128 k-points) and 9 s (32 k-points) on 4 vCPUs (AMD EPYC).", "Our DFT code, r²SCAN single point with band energies, 3 runs (8 atoms): from 5 s (32 k-points, bands at 4 k-points) to 6 s (5×5×5 k-mesh, bands at 4 k-points) on 4 vCPUs, summing to 17 s.", "Our DFT code, HSE06 single point (8 atoms, 32 k-points): 12 s on 16 vCPUs (AMD EPYC).", "Our DFT code, r²SCAN DFPT Γ-point phonons, permittivity and Born charges with their ground state (8 atoms, 54 k-points, further k-points of its own for the field's response): 3.1 min on 4 vCPUs (Intel Xeon Platinum 8488C).", "pydefect, finite-size charge corrections, 9 runs: 2 to 3 s each on 4 vCPUs (AMD EPYC), summing to 23 s.", "Its runs, timed or not, include those on the perfect crystal, and any on an element, but not those behind its hull of competing phases."]}}